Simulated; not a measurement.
{"formula": "CaCuPu2O8", "space_group": "Cmmm", "property": "relaxed structure and formation energy", "method": {"name": "r²SCAN", "program": "dft", "known_error": "On compounds of Pa to Cm in our tests, with or without rVV10, it missed over 50 measured formation enthalpies by 0.07 to 0.08 eV per atom and 147 volumes by 2.2% on average."}, "notes": ["A learned potential took the relaxation's first steps, and DFT finished it. No distortion of lower symmetry was looked for, except any that an order of spins or orbitals brings, so the crystal may be unstable against one.", "The values with spin–orbit coupling rest on a further run, with no atom moved and the spins started along c. All the others leave it out. With Pa to Cm we haven't tested the coupling's effect on the formation energy against measurement, and it can differ much between functionals and between programs.", "The hull is built from a list of measured and predicted phases of these elements, in the same method. Most of those were relaxed by a learned potential and then loosely by DFT, which in a few left the potential's cell as it was.", "In our tests the cohesive energies of 22 transition metals missed by 0.4 eV per atom on average, and a compound carries its elements' errors in proportion.", "In our tests the cohesive energies of Th to Cm missed by up to 1 eV per atom.", "The density takes Pu's mass number as 244.", "A label such as O1 counts that element's sites, in the structure's order.", "The formation energy is relative to fcc Ca, fcc Cu, distorted δ-Pu (not its usual form, antiferromagnetic in r²SCAN, unlike the real metal) and O₂ molecules.", "Our list of phases has no other structure of this formula, so none was compared.", "A partly filled 5f shell has several states in r²SCAN, and a calculation can end in one that is up to 0.1 eV per atom above the lowest, with another gap and another ranking of the magnetic orders.", "The moments on plutonium are the spins alone, without the orbital moment, which opposes the spin and is usually as large or larger. The real moments on plutonium, and their order, may be quite different, or they may vanish.", "Plutonium has no stable isotope, so this crystal is radioactive.", "r²SCAN can choose the wrong magnetic order, or give one to a crystal that really has none."], "caution": "Some of these results are doubtful; see the notes after them.", "structure": {"cell": {"a": 6.653, "b": 6.797, "c": 6.966}, "sites": [["Ca", "2a", 0, 0, 0], ["Cu", "2d", 0, 0, 0.5], ["Pu", "4l", 0, 0.5, 0.2555], ["O", "4i", 0, 0.3208, 0], ["O", "4j", 0, 0.2941, 0.5], ["O", "8o", 0.2164, 0, 0.2646]], "relaxed_in": "r²SCAN", "before_relaxation": {"source": "a calculated one from the Alexandria database", "space_group": "Cmmm", "cell": {"a": 6.762, "b": 7.017, "c": 6.906}, "sites": [["Ca", "2a", 0, 0, 0], ["Cu", "2d", 0, 0, 0.5], ["Pu", "4l", 0, 0.5, 0.2558], ["O", "4i", 0, 0.3225, 0], ["O", "4j", 0, 0.3098, 0.5], ["O", "8o", 0.216, 0, 0.2659]]}}, "values": {"formation_energy_eV_per_atom": -2.43, "energy_above_hull_meV_per_atom": 121, "cohesive_energy_eV_per_atom": 5.36, "band_gap_eV": 0.11, "gap_is_direct": false, "least_direct_gap_eV": 0.33, "density_g_per_cm3": 7.59, "volume_Å3_per_atom": 13.13, "magnetic_order": "ferrimagnetic", "kind_of_order_is_decided_in_this_method": false, "net_moment_μB_per_formula_unit": 3.0, "formation_energy_with_spin_orbit_eV_per_atom": -2.505, "band_gap_with_spin_orbit_eV": 0.1, "dimensions_of_bonding": 3, "is_polar": false, "nearest_neighbours_Å": {"Pu–O": 1.89, "Cu–O": 2.0, "Ca–O": 2.18}, "neighbours": {"Ca": "6 O (2 at 2.18 and 4 at 2.34 Å) [CaO₆ octahedron, angles 76 to 104°]", "Cu": "6 O (2 at 2.00 and 4 at 2.18 Å) [CuO₆ octahedron, angles 83 to 97°]", "Pu": "6 O (2 at 1.89, 2 at 2.16 and 2 at 2.20 Å, the nearest two 176° apart) [PuO₆ octahedron, uneven bonds, angles 69 to 106°]", "O1": "2 Pu at 2.16 Å and 1 Ca at 2.18 Å", "O2": "1 Cu at 2.00 Å and 2 Pu at 2.20 Å", "O3": "1 Pu at 1.89 Å, 1 Cu at 2.18 Å and 1 Ca at 2.34 Å"}, "shortest_distances_of_other_pairs_Å": {"Pu–Pu": 3.41, "Ca–Cu": 3.48, "Cu–Pu": 3.74, "Ca–Pu": 3.77}, "lowest_mixture_of_other_formulas": [{"formula": "CaPu3O8", "space_group": "Cmmm", "share_of_atoms": 0.667, "formation_energy_eV_per_atom": -3.32, "structure_is_by_analogy": true}, {"formula": "CaCu2O4", "space_group": "I4_1/a", "share_of_atoms": 0.194, "formation_energy_eV_per_atom": -1.502, "structure_is_from": "the Materials Project"}, {"formula": "O2", "space_group": "C2/m", "share_of_atoms": 0.074, "formation_energy_eV_per_atom": -0.028, "structure_is_from": "the Materials Project"}, {"formula": "Cu3O4", "space_group": "P2_1/c", "share_of_atoms": 0.065, "formation_energy_eV_per_atom": -0.668, "structure_is_by_analogy": true}], "energy_above_that_mixture_meV_per_atom": 121}, "notes_on_the_results": {"notes": ["Through its 6 O, Ca shares edges with 2 Cu, and corners with 8 Pu. Through its 6 O, Cu shares edges with 2 Ca, and corners with 8 Pu. Through its 6 O, Pu shares edges with 2 Pu, and corners with 4 Ca and 4 Cu.", "The magnetic order is undecided, since the lowest states are too close to rank with confidence.", "The gap depends on the order: in r²SCAN and on the same k-points, another state, with opposed spins and no net moment, has a gap that is 0.29 eV wider.", "A distortion to a lower symmetry strains the crystal by up to 0.8% and shifts atoms by up to 0.09 Å, which is averaged out in the structure that is given.", "The band gap is indirect, from the zone-boundary point k = (0.5, 0.5, 0.5) to the zone-boundary point k = (0, 1, 0). Both edges of the gap belong to the majority spin. The least direct gap within one spin lies at a point near k = (0, 1, 0.2). r²SCAN puts the filled 5f levels of plutonium too high and the empty ones too low, so the real gap may be much wider than r²SCAN's, as it was by 1.5 to 2 eV in our tests of three dioxides. Here k is in the reciprocal axes of the conventional cell.", "Spin–orbit coupling changes the gap by at most a third, and on average narrows the direct gaps by under a third of the least one, so the bands are taken not to be inverted by it."]}, "run_times": {"relaxation_and_ground_state": ["The learned potential PET-OMat, first guess at the structure, which DFT may not use (12 atoms): 9 s on 4 vCPUs (Intel Xeon).", "r²SCAN single point, 8 runs (12 atoms): from 37 s (192 k-points, light settings) to 2.3 min (192 k-points, spin-polarised, light settings) on 4 vCPUs (Intel Xeon), summing to 10 min.", "r²SCAN single point, 29 runs (spin-polarised): from 30 s (24 atoms, 96 k-points, light settings) to 5.2 min (24 atoms, 128 k-points, light settings) on 16 vCPUs (Intel Xeon), summing to 59 min.", "r²SCAN relaxation, 4 runs (spin-polarised): from 3.2 min (12 atoms, 256 k-points, 9 steps) to 13 min (24 atoms, 60 k-points, 15 steps) on 16 vCPUs (Intel Xeon), summing to 31 min.", "r²SCAN single point with band energies, 3 runs (12 atoms, 240 k-points, spin-polarised): from 80 s (bands at 10 k-points) to 2.4 min (bands at 248 k-points) on 16 vCPUs (Intel Xeon), summing to 5.2 min.", "r²SCAN single point with band energies (12 atoms, 72 k-points, bands at 20 k-points, spin-polarised): 2.1 min on 4 vCPUs (Intel Xeon).", "r²SCAN+SOC single point with band energies, 2 runs (12 atoms, 72 k-points): 3.6 min (bands at 20 k-points) and 9.3 min (with a search for the band edges over many further k-points) on 16 vCPUs (Intel Xeon).", "Together these used 30 vCPU-hours."]}}